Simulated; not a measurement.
{"formula": "Zr2CoAu", "space_group": "P4/mmm", "property": "plasma frequency and Fermi velocity", "method": {"name": "r²SCAN", "program": "The DFT code and BoltzTraP2 26.3.1", "known_error": "In our tests on 28 metals, its plasma frequencies missed the measured ones by 13% in the median and were mostly too high, most of all in the magnets Fe and FeSn, at 1.7 and 2.6 times the measured."}, "notes": ["BoltzTraP2 interpolated the bands from 144 irreducible k-points. The sums over the Fermi surface are at 300 K, without spin–orbit coupling. The plasma frequency is Drude's, unscreened. All electrons are taken to have one mean free path λ, which isn't calculated. Correlations that make electrons heavier are left out.", "These are the figures of the magnetic order that is given, and can change much with that order.", "The remaining notes are on the crystal's structure and ground state.", "r²SCAN puts the magnetic metals Cr, Fe and Co too low in energy beside many of their compounds, so one that has been made can seem unstable, most of all where that element is among its competing phases.", "r²SCAN can give a metal moments that are too large, or that the real one lacks, and can choose the wrong order."], "structure": {"cell": {"a": 3.233, "c": 6.993}, "sites": [["Zr", "2g", 0, 0, 0.2283], ["Co", "1c", 0.5, 0.5, 0], ["Au", "1d", 0.5, 0.5, 0.5]], "relaxed_in": "r²SCAN", "starting_structure": "a calculated one from the Alexandria database"}, "values": {"plasma_frequency_eV": 3.68, "rms_fermi_velocity_1e5_m_per_s": 3.44, "resistivity_times_mean_free_path_1e-16_ohm_m2": 13.4, "lowest_plasma_frequency_eV": 2.27, "highest_plasma_frequency_eV": 4.21, "resistivity_times_mean_free_path_along_best_axis_1e-16_ohm_m2": 10.4, "resistivity_times_mean_free_path_along_worst_axis_1e-16_ohm_m2": 31.5}, "ground_state": {"method": "r²SCAN", "program": "dft", "energy_above_hull_meV_per_atom": 57, "magnetic_order": "antiferromagnetic"}, "notes_on_the_results": {"notes": ["The plasma frequency is 4.21 eV in the ab plane and 2.27 along c, with a root mean square of 3.68. On their own k-mesh, these sums have 0.80 states per eV and atom at the Fermi level.", "The resistivity times λ is 10.4 × 10⁻¹⁶ Ω m² in the ab plane and 31.5 along c, with a harmonic mean of 13.4.", "The remaining notes are on the crystal's structure and ground state.", "The crystal's relaxation began in space group P2/m with 4 atoms in the primitive cell, and ended within 0.03 Å of the higher symmetry of space group P4/mmm."]}, "run_times": {"this_property": ["r²SCAN single point with band energies, 3 runs (8 atoms, 1,452 k-points, spin-polarised): from 33 s (bands at 63 k-points) to 79 s (bands at 320 k-points) on 16 vCPUs (Intel Xeon), summing to 2.6 min.", "BoltzTraP2, band interpolation and Boltzmann transport, 2 runs (8 atoms): 4 s (12 bands, 63 irreducible k-points) and 5 s (14 bands, 144 irreducible k-points) on 4 vCPUs (AMD EPYC).", "Together these used 42 vCPU-minutes."]}}